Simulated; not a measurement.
{"formula": "CsKCd2BiSb", "space_group": "P3m1", "property": "orbital make-up of the electronic states", "method": {"name": "r²SCAN+rVV10, with Löwdin's projections of the states", "program": "our DFT code", "known_error": "In our tests on 61 crystals, our DFT code and VASP agreed within 0.05 eV on a centre and 1 point on a share nine times in ten, but another choice of orbitals often changes a share by 10 to 60% of itself, and typically moves a centre by 0.1 eV, or by 0.3 for an early metal's d and 0.7 for a metal's p."}, "notes": ["Our DFT code projects the states on free atoms' orbitals, made orthogonal by Löwdin's method, and our own script averages over energy, so counts and shares are approximate.", "A shell's centre is the mean energy of the middle 80% of its filled states, over all its element's atoms, and its marks are the means around their 10% and 90% points. Its count includes its share of the bonds, so a formally empty shell has one too.", "In our tests against measurement (in arXiv:1505.05245 and arXiv:2007.11150), r²SCAN put the d states of Zn and Cd 1.6 to 3.2 eV too high.", "Energies are from the Fermi level, and states are counted down to −17 eV. A shell may have gaps between its marks, so its centre is a mean and needn't be a level. Weight in a distant band can pull a mark far out, and the centre too.", "Densities of states are of both spins, and are converged to about 5%, except beside narrow peaks and in dips. Those at the Fermi level are averaged over about 0.1 eV, so beside a steep edge they take in its tail.", "The empty d shells of Cs and K aren't projected on, though those of Ca, Sr and Ba are. So the other atoms' figures take in part of that weight, and can read up to about a fifth higher than they would beside one of those three.", "The rest of the states lies in shells that aren't named, such as most elements' outer s, or in no orbital, as between the atoms. Most metals' empty p shells aren't projected on, so their neighbours' counts and shares take in part of that weight.", "These states are calculated without spin–orbit coupling, which would split Bi 6p, Cs 5p and Sb 5p.", "The remaining notes are on the crystal's structure and ground state.", "The ground state's two gaps alone don't show whether spin–orbit coupling has inverted the bands."], "caution": "The crystal's structure or ground state is in some doubt; see the notes after the results.", "values": {"filled_shells": {"Cs 5p": {"electrons_per_atom": 6.0, "centre_eV": -9.45, "lower_mark_eV": -9.7, "upper_mark_eV": -9.1}, "K 3p": {"electrons_per_atom": 6.0, "centre_eV": -14.62, "lower_mark_eV": -14.7, "upper_mark_eV": -14.6}, "Cd 4d": {"electrons_per_atom": 10.0, "centre_eV": -9.03, "lower_mark_eV": -9.4, "upper_mark_eV": -8.6}, "Bi 6s": {"electrons_per_atom": 1.9, "centre_eV": -10.48, "lower_mark_eV": -11.1, "upper_mark_eV": -7.2}, "Bi 6p": {"electrons_per_atom": 4.5, "centre_eV": -1.61, "lower_mark_eV": -4.2, "upper_mark_eV": -0.6}, "Sb 5s": {"electrons_per_atom": 1.8, "centre_eV": -8.86, "lower_mark_eV": -10.0, "upper_mark_eV": -6.3}, "Sb 5p": {"electrons_per_atom": 4.6, "centre_eV": -1.76, "lower_mark_eV": -4.2, "upper_mark_eV": -0.7}}, "states_at_the_fermi_level_per_eV_per_atom": 0.011, "mean_states_per_eV_per_atom_in_ranges_from_the_fermi_level": {"−1.5 to 0 eV": 0.6, "−0.3 to 0 eV": 0.068, "0 to 0.3 eV": 0.003, "0 to 1.5 eV": 0.1}, "shares_at_the_fermi_level_percent": {"Bi 6p": 82, "Sb 5p": 4, "Cd 4d": 3, "Bi 6s": 1, "the rest": 10}, "states_at_the_fermi_level_per_eV_per_atom_of_its_element": {"Cd 4d": 0.001, "Bi 6s": 0.0, "Bi 6p": 0.056, "Sb 5s": 0.0, "Sb 5p": 0.003}}, "structure": {"cell": {"a": 4.899, "c": 10.833}, "sites": [["Cs", "1a", 0, 0, 0], ["K", "1a", 0, 0, 0.4946], ["Cd", "1b", "1/3", "2/3", 0.2743], ["Cd", "1c", "2/3", "1/3", 0.7122], ["Bi", "1b", "1/3", "2/3", 0.7346], ["Sb", "1c", "2/3", "1/3", 0.2664]], "relaxed_in": "r²SCAN+rVV10", "starting_structure": "a calculated one from the Open Quantum Materials Database"}, "ground_state": {"method": "r²SCAN+rVV10", "program": "our DFT code", "energy_above_hull_meV_per_atom": 33, "magnetic_order": "none"}, "notes_on_the_results": {"notes": ["Within 1.5 eV of the Fermi level the density of states, per eV and atom and averaged over about 0.1 eV, is highest (1.07) at −0.75 eV. It stays above half of that from −1.83 to −0.53 eV, which reaches beyond those 1.5 eV. Within 1.5 eV of the Fermi level it is lowest (0.003) at +0.15 eV.", "The remaining notes are on the crystal's structure and ground state.", "The ground state's bands, in r²SCAN+rVV10, touch or overlap only slightly, and that functional can close a real gap."]}, "run_times": {"this_property": ["Our DFT code, r²SCAN+rVV10 single point with density of states (6 atoms, 324 k-points, 1,536-point k-mesh for the density of states): 34 s on 16 vCPUs (Intel Xeon)."]}}